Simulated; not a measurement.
{"title": "Co-reactant's ligand exchange, on β-Si₃N₄(0001) with 6.0 NH₂ and 6.0 NH per nm²: first SiMe(NMe₂)₃ binds at N–H and loses NMe₂ as HNMe₂; and in this step NH₃ replaces the grafted group's NMe₂ with NH₂, releasing HNMe₂", "sort": "co-reactant's ligand exchange", "process": "Steps of this sort occur in a co-reactant's half-cycle of atomic layer deposition. These molecules and this surface are one of many combinations that were calculated for comparison, and need not be a working process.", "equation": "N–SiMe(NMe₂)₂* + NH₃ → N–SiMe(NH₂)(NMe₂)* + HNMe₂", "notation": "A star marks what is bound to the surface. The atoms before a grafted atom count the surface's hydrogens that its ligands have taken, and it may be bonded to more. Me is methyl and NMe₂ is dimethylamido.", "surface": "β-Si₃N₄(0001) with 6.0 NH₂ and 6.0 NH per nm², carrying the product of N–H* + SiMe(NMe₂)₃ → N–SiMe(NMe₂)₂* + HNMe₂. Its Si atom is bonded to one NH of the face's own", "molecules": ["SiMe(NMe₂)₃, tris(dimethylamino)(methyl)silane", "NH₃, ammonia", "HNMe₂, dimethylamine"], "series": [{"series": "on several surfaces: first SiMe(NMe₂)₃ binds at X–H and loses NMe₂ as HNMe₂; and in this step NH₃ replaces the grafted group's NMe₂ with NH₂, releasing HNMe₂", "what_changes": "the surface", "here": "β-Si₃N₄(0001) with 6.0 NH₂ and 6.0 NH per nm²"}, {"series": "on β-Si₃N₄(0001) with 6.0 NH₂ and 6.0 NH per nm²: first SiMeL₃ binds at N–H and loses L as HL; and in this step NH₃ replaces the grafted group's L with NH₂, releasing HL", "what_changes": "the ligand L", "here": "NMe₂"}, {"series": "on β-Si₃N₄(0001) with 6.0 NH₂ and 6.0 NH per nm²: first a precursor of Si binds at N–H and loses NMe₂ as HNMe₂; and in this step NH₃ replaces the grafted group's NMe₂ with NH₂, releasing HNMe₂", "what_changes": "the rest of the precursor", "here": "SiMe(NMe₂)₃"}], "method": {"slab": "The slab was cut from the bulk crystal, with five atomic planes. Its lowest layers are held at the bulk's places, and their cut bonds are capped with H. Its top was annealed with the learned potential PET-MAD-S 1.6, and r²SCAN+rVV10 then chose among several forms. The cell has r²SCAN+rVV10's own lattice constants. The crystal's own narrow channels run straight through the slab, to its held back. For this record DFT relaxed all but the 60 held atoms of the slab's 181 (Si₄₆C₅H₅₉N₇₁), in a periodic cell of 13.16 by 13.16 Å at 120° (1.50 nm²) that is 27.5 Å high. Any DFT that went into making the slab beforehand, as for its lattice constants, was done in our DFT code, another plane-wave PAW code.", "dft": "Plane-wave PAW DFT in VASP 6.6.1, with a cutoff of 500 eV, the Γ point alone, Gaussian smearing of 0.01 eV and a dipole correction. Each gas is one molecule in a box, at the same cutoff. The PAW datasets are VASP's C_GW_new, H_GW, N_GW_new and Si, whose projectors are applied in real space on slabs. Structures were converged on r²SCAN+rVV10's own forces, to 0.03 eV/Å unless a doubt says otherwise, by our optimiser, in which a learned potential only chooses the next point. Each energy is then a single point from a fresh start, with its total moment held at a whole number. Where a closed shell on a slab had orbitals that polarise easily, or a narrow gap, a start with opposed moments was tried too, and a triplet if that won, if the gap was narrow or, in r²SCAN+rVV10, if one atom had filled and empty levels close together. A molecule with a small gap was tried at other total moments. Other methods began from r²SCAN+rVV10's moments, and on a slab kept an open shell's total. The lowest state is given, and that search can miss a lower one. The values in HSE06-D3(BJ), rev-vdW-DF2 and RPBE are such single points on r²SCAN+rVV10's structures, and not those methods' own minima or saddles. RPBE has no dispersion term, so can put a state that dispersion binds, as it does a large adsorbed molecule, far too high. The values on a finer k-mesh are single points on the same structures. Short launches in RPBE start each run, seed its spins, and print the charges of r²SCAN+rVV10's orbitals, which they then hold still. Their energies and forces, of which VASP can warn, aren't used.", "search": "Paths were searched with the potential PET-MAD (PET-MAD-S 1.6, learned from r²SCAN without spin), with D3(BJ) added. From 8 choices of reacting atoms it relaxed 227 poses with the bonds half made, tried to climb from 34 of them to saddles, and drove the bonds from 20 other starts, and found 34 paths, repeats included. The choices were of these sorts: at the grafted Si, with the molecule's hydrogen going straight to the NMe₂; at the grafted Si, with the molecule's proton passed on by an NH₂ bonded to one Si; at the grafted Si, with the molecule's proton passed on by an NH bonded to two Si. A second learned potential made 153 further searches for saddles and relaxed 200 poses of the adsorbed gas. 6 of the lowest paths were then tried in DFT. The record gives one that runs downhill from the gas if there is one, and otherwise the lowest, preferring those without side reactions. Each saddle has a negative curvature in DFT, and was followed down on both sides. A lower path, or another reaction altogether, may exist. Any barrier between the gas and the path's start wasn't searched for in DFT.", "clusters": "A value “on a cluster” is the slab's in HSE06-D3(BJ), plus the named method's less HSE06-D3(BJ)'s on C3H16N4Si, which is cut from each structure around the reacting atoms, with H on its 3 cut bonds. A gas is its own cluster. Those runs are PySCF's, all-electron and scalar-relativistic (X2C), with density fitting and no counterpoise correction. The functionals are in x2c-TZVPPall with added diffuse functions, and the VV10 and rVV10 terms are evaluated on densities that were converged without them. CCSD(T) is on restricted Hartree–Fock orbitals in x2c-TZVPPall, with a frozen core, and without the empty natural orbitals that MP2 and HSE06 hardly fill. MP2 adds those orbitals and the step to x2c-QZVPPall with diffuse functions, without extrapolating. Whatever the cluster leaves out, such as most of a molecule's binding by dispersion, stays the hybrid's. As a test of the cut, the change from r²SCAN+rVV10 to HSE06-D3(BJ) in the barrier differs by 0.02 eV between cluster and slab, or 1% of that value. In six other cases, ωB97M-V's values on a cluster lay a mean 0.07 eV (6%) from its values on the whole slab in our DFT code, mostly binding more, and 0.19 eV (25%) for one adsorption.", "zero_point_terms": "They are harmonic, from the vibrations of 11 atoms at and around the reacting bonds, with all the others held. Each is for r²SCAN+rVV10's own states, and needn't suit a method whose value is between others. None is given for a value whose free molecule isn't wholly among those atoms. DFT's are from central differences of 0.03 Å, which soften the turning of an X–H, so that a free H₂'s or HF's reads up to about 200i cm⁻¹. "}, "known_errors": ["This sort of step missed our check against measurements. Against 4 measured apparent activation energies, of silanes with silica's OH and of water with Al–CH₃, with zero-point terms added, r²SCAN+rVV10 was off by 0.27 eV on average (31% of their mean size), and too low in 2. On the same structures the error was 0.26 eV (30%) in HSE06-D3(BJ), 0.28 eV (33%) in rev-vdW-DF2, 0.48 eV (56%) in RPBE. Of 5 differences over 0.3 eV between those cases, r²SCAN+rVV10 had the right sign in 3, and was off by 0.45 eV (55%) on average. One reference was measured in supercritical CO₂, and one is our slope through two measured rates. No barrier of a metal precursor, or on a nitride, was checked. As a rough test of energies, one molecule's ligand exchanges in r²SCAN+rVV10 released this share of a whole cycle's measured heat, which includes the film's condensation: 72% for Al₂O₃. These checks, and any counts of repeated searches, are from calculations in our DFT code, another code. On our DFT code's structures for 81 cases, VASP's barriers and energies differed from that code's by a mean 0.016 eV in r²SCAN+rVV10 (1.4% of their mean size), by 0.009 eV or less in HSE06-D3(BJ) and RPBE (under 1%), and by 0.031 eV in rev-vdW-DF2 (3%). In the 38 quickest of 64 cases that were repeated whole, r²SCAN+rVV10's values differed by a median 0.013 eV (1%). But three of those searches ended with another path or site, and had values up to fourfold, or 1.5 eV, apart.", "In 97 random steps of this kind, searched with one potential, a second search with twice the tries found a path more than 0.1 eV lower, or one with no barrier, in 16, where barriers averaged 0.9 eV. Three slower ones hadn't ended, and neither search can find a mechanism that wasn't among its routes.", "In our DFT code, a finer k-mesh moved barriers and reaction energies by under 0.01 eV on average (under 1%), and by 0.17 eV at most.", "Energies are electronic ones, extrapolated to no smearing, with no zero-point, thermal or entropy terms and no spin–orbit coupling. They hold for this slab and coverage, and the slab's size wasn't varied for this case."], "reacting_bonds": {"site_and_mechanism": "at the grafted Si, with the molecule's hydrogen going straight to the NMe₂", "bonds_to_form": ["H183–N165", "Si159–N182"], "bonds_to_break": ["N182–H183"], "bonds_free_to_break_or_stay": ["Si159–N165"]}, "outcome": "One saddle was found on the path.", "values": [{"quantity": "barrier", "definition": "The energy of the saddle less that of the adsorbed complex. The path itself starts 0.18 eV above the latter, and no barrier between those two was calculated.", "eV": {"r²SCAN+rVV10": 1.67, "CCSD(T) on a cluster": 1.8, "HSE06-D3(BJ)": 1.72, "rev-vdW-DF2": 1.61, "RPBE": 1.74, "ωB97M-V on a cluster": 1.81, "r²SCAN+rVV10 on a finer k-mesh": 1.67}, "agreement": "The slab's 3 methods with dispersion span 0.11 eV, or 7% of r²SCAN+rVV10's value.", "zero_point_term_to_add_eV": {"r²SCAN+rVV10": -0.06}}, {"quantity": "saddle's energy from the gas", "definition": "The energy of the saddle less that of the reactants apart. It's negative where the saddle lies below the gas's level.", "eV": {"r²SCAN+rVV10": 1.23, "CCSD(T) on a cluster": 1.41, "HSE06-D3(BJ)": 1.33, "rev-vdW-DF2": 1.2, "RPBE": 1.72, "ωB97M-V on a cluster": 1.42, "r²SCAN+rVV10 on a finer k-mesh": 1.23}, "agreement": "The slab's 3 methods with dispersion agree on the sign, and span 0.13 eV, or 11% of r²SCAN+rVV10's value. RPBE, without dispersion, has the same sign as r²SCAN+rVV10.", "zero_point_term_to_add_eV": {"r²SCAN+rVV10": 0.0}}, {"quantity": "reverse barrier", "definition": "The energy of the saddle less that of the path's end.", "eV": {"r²SCAN+rVV10": 1.55, "CCSD(T) on a cluster": 1.73, "HSE06-D3(BJ)": 1.67, "rev-vdW-DF2": 1.5, "RPBE": 2.06, "ωB97M-V on a cluster": 1.75, "r²SCAN+rVV10 on a finer k-mesh": 1.55}, "agreement": "The slab's 3 methods with dispersion span 0.17 eV, or 11% of r²SCAN+rVV10's value.", "zero_point_term_to_add_eV": {"r²SCAN+rVV10": -0.12}}, {"quantity": "adsorption energy", "definition": "The energy of the adsorbed complex less that of the reactants apart. It's negative where the gas binds, before it reacts. Only places near the reacting sites were searched.", "eV": {"r²SCAN+rVV10": -0.44, "CCSD(T) on a cluster": -0.39, "HSE06-D3(BJ)": -0.39, "rev-vdW-DF2": -0.4, "RPBE": -0.03, "ωB97M-V on a cluster": -0.39, "r²SCAN+rVV10 on a finer k-mesh": -0.44}, "agreement": "The slab's 3 methods with dispersion agree on the sign, and span 0.05 eV, or 11% of r²SCAN+rVV10's value.", "zero_point_term_to_add_eV": {"r²SCAN+rVV10": 0.06}}, {"quantity": "reaction energy", "definition": "The energy of the products apart less that of the reactants apart. It's negative where the step releases energy. The surface after was relaxed from this path's end, and may not be in its lowest form.", "eV": {"r²SCAN+rVV10": 0.04, "CCSD(T) on a cluster": 0.03, "HSE06-D3(BJ)": 0.02, "rev-vdW-DF2": 0.03, "RPBE": -0.44, "ωB97M-V on a cluster": 0.03, "r²SCAN+rVV10 on a finer k-mesh": 0.05}, "agreement": "The slab's 3 methods with dispersion agree on the sign, and span 0.02 eV. RPBE, without dispersion, has the opposite sign to r²SCAN+rVV10."}, {"quantity": "reaction energy before anything leaves", "definition": "The energy of the path's end less that of the reactants apart.", "eV": {"r²SCAN+rVV10": -0.32, "CCSD(T) on a cluster": -0.32, "HSE06-D3(BJ)": -0.35, "rev-vdW-DF2": -0.3, "RPBE": -0.35, "ωB97M-V on a cluster": -0.32, "r²SCAN+rVV10 on a finer k-mesh": -0.32}, "agreement": "The slab's 3 methods with dispersion agree on the sign, and span 0.05 eV, or 16% of r²SCAN+rVV10's value. RPBE, without dispersion, has the same sign as r²SCAN+rVV10.", "zero_point_term_to_add_eV": {"r²SCAN+rVV10": 0.12}}, {"quantity": "desorption energy of what leaves", "definition": "The energy of the products apart less that of the path's end. It includes the surface's relaxation afterwards, and no barrier to it was searched for.", "eV": {"r²SCAN+rVV10": 0.37, "CCSD(T) on a cluster": 0.35, "HSE06-D3(BJ)": 0.37, "rev-vdW-DF2": 0.33, "RPBE": -0.09, "ωB97M-V on a cluster": 0.35, "r²SCAN+rVV10 on a finer k-mesh": 0.37}, "agreement": "The slab's 3 methods with dispersion agree on the sign, and span 0.04 eV, or 11% of r²SCAN+rVV10's value. RPBE, without dispersion, has the opposite sign to r²SCAN+rVV10."}], "rate_constants": {"about": "log₁₀ of rates in s⁻¹ over one saddle at one site, by harmonic transition-state theory. Each takes its method's energies, and r²SCAN+rVV10's quantum vibrations of the atoms that the zero-point terms cover, with those under 50 cm⁻¹ raised to that. The spread is that of the methods with dispersion. It isn't the whole error, since tunnelling, other paths, anharmonic motion and the other atoms' entropy are left out. None is given where a barrier is too low for the theory, or from a molecule that the method binds by under 3kT. They haven't been checked against measurements, and aren't rates of growth or etching.", "tables": [{"of": "From the gas over the saddle. It's for a free site and an ideal gas at 1 Torr, and holds while adsorbed molecules mostly desorb again. None is given where they would mostly fill the site.", "rates": [{"celsius": 100, "log10_per_second": {"r²SCAN+rVV10": -14.8, "CCSD(T) on a cluster": -17.3, "HSE06-D3(BJ)": -16.1, "rev-vdW-DF2": -14.4, "RPBE": -21.3, "ωB97M-V on a cluster": -17.4}, "spread_in_decades": 3.0}, {"celsius": 200, "log10_per_second": {"r²SCAN+rVV10": -11.4, "CCSD(T) on a cluster": -13.3, "HSE06-D3(BJ)": -12.4, "rev-vdW-DF2": -11.1, "RPBE": -16.5, "ωB97M-V on a cluster": -13.4}, "spread_in_decades": 2.3}, {"celsius": 300, "log10_per_second": {"r²SCAN+rVV10": -9.1, "CCSD(T) on a cluster": -10.7, "HSE06-D3(BJ)": -10.0, "rev-vdW-DF2": -8.8, "RPBE": -13.4, "ωB97M-V on a cluster": -10.8}, "spread_in_decades": 2.0}, {"celsius": 400, "log10_per_second": {"r²SCAN+rVV10": -7.5, "CCSD(T) on a cluster": -8.8, "HSE06-D3(BJ)": -8.2, "rev-vdW-DF2": -7.3, "RPBE": -11.1, "ωB97M-V on a cluster": -8.9}, "spread_in_decades": 1.6}]}, {"of": "From the adsorbed complex over the saddle. The molecule can desorb instead, so this doesn't rank gases by how readily they react.", "rates": [{"celsius": 100, "log10_per_second": {"r²SCAN+rVV10": -10.4, "CCSD(T) on a cluster": -12.2, "HSE06-D3(BJ)": -11.1, "rev-vdW-DF2": -9.5, "RPBE": null, "ωB97M-V on a cluster": -12.3}, "spread_in_decades": 2.8}, {"celsius": 200, "log10_per_second": {"r²SCAN+rVV10": -5.9, "CCSD(T) on a cluster": -7.4, "HSE06-D3(BJ)": -6.5, "rev-vdW-DF2": -5.2, "RPBE": null, "ωB97M-V on a cluster": -7.4}, "spread_in_decades": 2.2}, {"celsius": 300, "log10_per_second": {"r²SCAN+rVV10": -3.0, "CCSD(T) on a cluster": -4.2, "HSE06-D3(BJ)": -3.5, "rev-vdW-DF2": -2.4, "RPBE": null, "ωB97M-V on a cluster": -4.3}, "spread_in_decades": 1.9}, {"celsius": 400, "log10_per_second": {"r²SCAN+rVV10": -1.0, "CCSD(T) on a cluster": -2.0, "HSE06-D3(BJ)": -1.4, "rev-vdW-DF2": -0.5, "RPBE": null, "ωB97M-V on a cluster": -2.0}, "spread_in_decades": 1.5}]}, {"of": "Backwards from the path's end over the saddle. The molecule can desorb instead, so this doesn't rank gases by how readily they react.", "rates": [{"celsius": 100, "log10_per_second": {"r²SCAN+rVV10": -6.8, "CCSD(T) on a cluster": -9.2, "HSE06-D3(BJ)": -8.5, "rev-vdW-DF2": -6.2, "RPBE": null, "ωB97M-V on a cluster": -9.4}, "spread_in_decades": 3.2}, {"celsius": 200, "log10_per_second": {"r²SCAN+rVV10": -2.7, "CCSD(T) on a cluster": -4.6, "HSE06-D3(BJ)": -4.0, "rev-vdW-DF2": -2.2, "RPBE": null, "ωB97M-V on a cluster": -4.8}, "spread_in_decades": 2.6}, {"celsius": 300, "log10_per_second": {"r²SCAN+rVV10": 0.0, "CCSD(T) on a cluster": -1.6, "HSE06-D3(BJ)": -1.1, "rev-vdW-DF2": 0.4, "RPBE": null, "ωB97M-V on a cluster": -1.7}, "spread_in_decades": 2.1}, {"celsius": 400, "log10_per_second": {"r²SCAN+rVV10": 1.9, "CCSD(T) on a cluster": 0.6, "HSE06-D3(BJ)": 1.0, "rev-vdW-DF2": 2.3, "RPBE": null, "ωB97M-V on a cluster": 0.4}, "spread_in_decades": 1.9}]}]}, "notes": ["A separate search over sites and conformers found no product of this equation alone that lies more than 0.05 eV below this path's.", "HSE06-D3(BJ)'s exact exchange is on VASP's coarser grid (PRECFOCK = Fast). "], "states": {"about": "All of these are r²SCAN+rVV10's, unless a key names another method. An atom's number is its place in the cell, and a bonded neighbour is any atom within about 1.3 times the sum of the covalent radii, which at a saddle can be a mere contact. Energies count from the surface before the step, with any arriving gas far away. An imaginary wavenumber is from DFT's curvature along a direction that the optimiser's model gave, so its size is roughly a lower limit. Stiff vibrations are the harmonic ones above 1300 cm⁻¹, of the atoms around the reacting bonds alone. A slab's gap and edges are those of the whole thin slab at its k-points, surface states and underside included, so they aren't the material's own. Where a molecule has no bound empty level, its LUMO is a state of its box. The dipole is the whole cell's, and is positive where its positive end is on top. Bader's charges are from VASP's smooth valence density, in basins that critic2 found, and in tests lay up to 0.23 e from those of our DFT code (about 6% of Si's, and 10% of H's). ", "in_order": [{"state": "the surface before the step", "is": "a minimum", "lengths_Å": {"Si159–N165": 1.74}, "bonded_neighbours_Å": {"Si159": "N134 1.71, N174 1.73, N165 1.74, C160 1.87", "N165": "C166 1.45, C164 1.45, Si159 1.74"}, "bader_charges_e": {"Si159": 3.02, "N165": -1.52}, "gap_eV": {"r²SCAN+rVV10": 3.8, "HSE06-D3(BJ)": 4.23}, "band_edges_from_the_vacuum_eV": {"r²SCAN+rVV10": {"highest_filled": -4.43, "lowest_empty": -0.63}, "HSE06-D3(BJ)": {"highest_filled": -5.05, "lowest_empty": -0.82}}, "dipole_e_Å": 0.59}, {"state": "the arriving gas", "is": "a molecule of NH₃", "lengths_Å": {"N182–H183": 1.01}, "stiff_vibrations_per_cm": [1663, 1665, 3449, 3570, 3574], "bonded_neighbours_Å": {"N182": "H184 1.01, H183 1.01, H185 1.01", "H183": "N182 1.01"}, "bader_charges_e": {"N182": -1.23, "H183": 0.41}, "homo_lumo_gap_eV": {"r²SCAN+rVV10": 6.21, "HSE06-D3(BJ)": 6.75}}, {"state": "the adsorbed complex", "is": "a minimum off the path, the lowest that was found with the gas whole, which may lie at another site", "energy_eV": -0.44, "lengths_Å": {"N182–H183": 1.03, "H183–N165": 2.18, "N182–H145": 2.31}, "stiff_vibrations_per_cm": [1655, 1680, 3321, 3492, 3548], "bonded_neighbours_Å": {"H145": "N141 1.02", "N165": "C166 1.45, C164 1.46, Si159 1.76", "N182": "H184 1.02, H185 1.02, H183 1.03", "H183": "N182 1.03"}, "bader_charges_e": {"H145": 0.45, "N165": -1.5, "N182": -1.26, "H183": 0.47, "sum over the atoms from the gas": 0.0}, "gap_eV": {"r²SCAN+rVV10": 3.58, "HSE06-D3(BJ)": 3.98}, "dipole_e_Å": 0.85}, {"state": "the path's start", "is": "a minimum", "energy_eV": -0.26, "lengths_Å": {"H183–N165": 2.2, "Si159–N182": 4.4, "N182–H183": 1.02, "Si159–N165": 1.76}}, {"state": "the saddle", "is": "a saddle", "energy_eV": 1.23, "lengths_Å": {"H183–N165": 1.27, "Si159–N182": 1.99, "N182–H183": 1.3, "Si159–N165": 1.95}, "angles_deg": {"N182–H183–N165": 133, "Si159–N165–H183": 77, "H183–N182–Si159": 75, "N165–Si159–N182": 73}, "imaginary_wavenumber_per_cm": 1177, "stiff_vibrations_per_cm": [1534, 1643, 1769, 3383, 3549], "bonded_neighbours_Å": {"Si159": "N174 1.76, N134 1.76, N165 1.95, N182 1.99, C160 1.93", "N165": "H183 1.27, C166 1.45, C164 1.46, Si159 1.95", "N182": "H185 1.01, H184 1.02, H183 1.30, Si159 1.99", "H183": "N165 1.27, N182 1.30"}, "bader_charges_e": {"Si159": 3.01, "N165": -1.4, "N182": -1.5, "H183": 0.5}, "gap_eV": {"r²SCAN+rVV10": 3.78, "HSE06-D3(BJ)": 4.22}, "dipole_e_Å": 0.61}, {"state": "the path's end", "is": "a minimum", "energy_eV": -0.32, "lengths_Å": {"H183–N165": 1.02, "Si159–N182": 1.73, "N182–H183": 2.39, "Si159–N165": 4.19}, "stiff_vibrations_per_cm": [1491, 1534, 3439, 3470, 3597], "bonded_neighbours_Å": {"Si159": "N134 1.72, N182 1.73, N174 1.73, C160 1.86", "N165": "H183 1.02, C166 1.45, C164 1.45", "N182": "H185 1.01, H184 1.01, Si159 1.73", "H183": "N165 1.02"}, "bader_charges_e": {"Si159": 3.03, "N165": -1.16, "N182": -1.64, "H183": 0.42}, "gap_eV": {"r²SCAN+rVV10": 3.83, "HSE06-D3(BJ)": 4.32}, "dipole_e_Å": 0.39}, {"state": "the surface after the step", "is": "a minimum", "lengths_Å": {"Si159–N182": 1.72}, "stiff_vibrations_per_cm": [1538, 3481, 3616], "bonded_neighbours_Å": {"Si159": "N134 1.72, N182 1.72, N174 1.73, C160 1.87", "N182": "H185 1.01, H184 1.01, Si159 1.72"}, "bader_charges_e": {"Si159": 3.03, "N182": -1.65}, "gap_eV": {"r²SCAN+rVV10": 3.81, "HSE06-D3(BJ)": 4.26}, "band_edges_from_the_vacuum_eV": {"r²SCAN+rVV10": {"highest_filled": -4.48, "lowest_empty": -0.67}, "HSE06-D3(BJ)": {"highest_filled": -5.09, "lowest_empty": -0.83}}, "dipole_e_Å": 0.56}, {"state": "the leaving gas", "is": "a molecule of C₂H₇N", "lengths_Å": {"H183–N165": 1.01}, "stiff_vibrations_per_cm": [1473, 3487], "bonded_neighbours_Å": {"N165": "H183 1.01, C164 1.45, C166 1.45", "H183": "N165 1.01"}, "bader_charges_e": {"N165": -1.14, "H183": 0.39}, "homo_lumo_gap_eV": {"r²SCAN+rVV10": 5.13, "HSE06-D3(BJ)": 5.61}}]}, "structures": {"about": "Positions in Å of the reacting groups and the atoms that hold them, with the vacuum along +z. The slab is periodic in its plane, so two bonded atoms may be printed a cell apart. The minima and saddles are r²SCAN+rVV10's.", "the path's start": "N134 2.00 8.90 14.43; Si159 1.78 8.81 16.13; C160 2.35 7.11 16.63; C164 2.55 10.15 18.37; N165 2.78 10.00 16.94; C166 4.21 9.91 16.69; H167 2.94 9.30 18.96; H168 3.05 11.05 18.75; H169 1.48 10.25 18.58; H170 4.69 9.10 17.27; H171 4.73 10.84 16.95; H172 4.39 9.70 15.63; N174 0.17 9.04 16.70; N182 2.13 13.15 16.79; H183 2.33 12.15 16.75; H184 2.91 13.64 16.37; H185 2.09 13.42 17.76", "the saddle": "N134 1.93 8.90 14.50; Si159 1.75 8.97 16.25; C160 1.81 7.06 16.53; C164 3.25 9.30 18.65; N165 3.43 9.21 17.20; C166 4.55 8.35 16.85; H167 2.96 8.34 19.08; H168 4.18 9.63 19.14; H169 2.46 10.02 18.88; H170 4.45 7.36 17.31; H171 5.49 8.79 17.20; H172 4.61 8.23 15.77; N174 0.24 9.26 17.10; N182 2.15 10.92 16.20; H183 3.22 10.36 16.70; H184 2.14 11.32 15.27; H185 1.66 11.52 16.85", "the path's end": "N134 1.98 8.90 14.42; Si159 2.12 9.14 16.12; C160 3.44 7.97 16.71; C164 5.91 12.32 17.50; N165 5.52 10.95 17.76; C166 6.67 10.06 17.83; H167 6.48 12.71 18.35; H168 6.54 12.44 16.60; H169 5.02 12.95 17.39; H170 7.25 10.28 18.74; H171 7.36 10.16 16.97; H172 6.33 9.02 17.89; N174 0.71 8.87 17.08; N182 2.60 10.79 16.31; H183 4.86 10.63 17.05; H184 2.34 11.40 15.54; H185 2.48 11.24 17.20"}, "run_times": ["search for the lowest product with the learned potential PET-MAD and D3(BJ), 2 runs (185 to 191 atoms): 1,058 to 1,350 s each on 16 vCPUs (AMD EPYC).", "first guesses at the step's saddles with the learned potential PET-MAD and D3(BJ), 2 runs (185 to 191 atoms): 970 to 1,050 s each on 16 vCPUs (AMD EPYC, Intel Xeon).", "relaxations with a learned potential, and not DFT, 3 runs (175 to 185 atoms): 52 to 87 s each on one shared H100.", "checks of the proposed structures with the learned potential PET-MAD and D3(BJ), 3 runs (185 to 191 atoms): 86 to 312 s each on 8 vCPUs (AMD EPYC).", "search for the step's paths with the learned potential PET-MAD and D3(BJ) (185 atoms): 9,934 s on 16 vCPUs (AMD EPYC).", "searches for saddles and their ends with a learned potential, and not DFT, 3 runs (185 atoms): 32 to 195 s each on one shared H100.", "single points of a molecule or a capped cluster in HSE06-D3(BJ), ωB97M-V, r²SCAN+rVV10, in a triple-zeta basis, in PySCF, 7 runs (4 to 24 atoms): 7 to 204 s each on 8 vCPUs (AMD EPYC, Intel Xeon).", "CCSD(T) of a molecule or a capped cluster in a triple-zeta basis, with MP2 in a quadruple-zeta one, in PySCF, 4 runs (20 to 24 atoms): 274 to 794 s each on 16 vCPUs (AMD EPYC, Intel Xeon).", "CCSD(T) of a molecule or a capped cluster in a triple-zeta basis, with MP2 in a quadruple-zeta one, in PySCF, 3 runs (4 to 14 atoms): 7 to 60 s each on 8 vCPUs (AMD EPYC, Intel Xeon)."]}